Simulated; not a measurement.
{"formula": "La3Pd4Ge4", "space_group": "Immm", "property": "optical response and colour of a metal", "method": {"name": "r²SCAN", "program": "dft", "known_error": "In our tests on 21 metals, its reflectance near 633 nm missed the measured one by 4 percentage points in the median, but by 19 to 28 in copper, TiN and AuAl₂, and in an earlier test by 38 in VN."}, "notes": ["The spectrum is that of independent particles, without local fields or spin–orbit coupling. The free electrons' damping isn't calculated, but taken as 0.1 eV. The transitions between bands are smeared by 0.1 eV, and their lifetimes, which would smooth peaks and dips, are left out.", "A reflectance is a flat surface's at normal incidence, and the colour is that of its mirror reflection in daylight. They and ε are means over polarisations. The film is free-standing and has that mean ε, and the sunlight is AM1.5G. The sphere is far smaller than the wavelength, and a value for a range is a mean over photon energy. The dip is the lowest clear local minimum from 390 to 750 nm, and its place is only rough.", "r²SCAN misplaces the f levels of La, so the transitions from or to them are unreliable.", "The lowest plasmon is taken as the first energy at which ε₁ rises through zero with an ε₂ under 2, or under 5 if that zero is sharp. The strongest peak of energy loss can lie far higher. Over 8 eV ε₁ often grazes zero, so the plasmon can be many eV wide, and another zero could have counted. Its energy hasn't been tested against measurement."], "structure": {"cell": {"a": 4.252, "b": 4.399, "c": 25.158}, "sites": [["La", "2a", 0, 0, 0], ["La", "4j", 0.5, 0, 0.3518], ["Pd", "4i", 0, 0, 0.2495], ["Pd", "4j", 0.5, 0, 0.0975], ["Ge", "4i", 0, 0, 0.45], ["Ge", "4j", 0.5, 0, 0.1971]], "relaxed_in": "r²SCAN", "starting_structure": "a calculated one from the Materials Project"}, "values": {"unscreened_plasma_energy_of_free_electrons_eV": 3.43, "least_unscreened_plasma_energy_over_polarisations_eV": 2.63, "polarisation_of_plasmon_and_onset": "along a", "lowest_plasmon_eV": 12.7, "interband_onset_eV": null, "reflectance_percent": {"450 nm": 38, "550 nm": 37, "633 nm": 42, "650 nm": 44}, "permittivity_at_633_nm": {"ε1": 0.33, "ε2": 8.9}, "dip_in_reflectance": {"wavelength_nm": 420, "reflectance_percent": 36}, "interband_ε2": {"0.5 eV": 65, "0.75 eV": 47, "1 eV": 27, "1.25 eV": 20, "1.5 eV": 14, "2 eV": 8.7, "3 eV": 9.5, "5 eV": 8.0}, "colour_CIELAB": {"L*": 68, "a*": 3, "b*": 0, "C*": 3}, "sunlight_absorbed_by_an_opaque_piece_percent": 48, "daylight_through_a_10_nm_film_percent": 43, "width_of_hyperbolic_range_eV": 0.0, "absorption_of_a_small_sphere_in_water_um2_per_um3": {"400 to 700 nm": 19, "700 to 1350 nm": 8.3}, "mean_interband_ε2_from_800_to_2500_nm": 32}, "ground_state": {"method": "r²SCAN", "program": "dft", "energy_above_hull_meV_per_atom": 0, "magnetic_order": "none"}, "notes_on_the_results": {"notes": ["The free electrons' plasma energy is 3.43 eV (4.0 along a, 3.5 along b and 2.6 along c). The plasmon is given for light polarised along a, where the crystal conducts best. That polarisation's ε₁ first rises through zero at 1.44 eV, but with an ε₂ of 10 that is too damped to count as a plasmon. The lowest zero that is sharp, or has little loss, is the plasmon at 12.70 eV.", "Up to 8 eV, the mean ε₂ of the transitions between bands has a local peak of 12 at 3.5 eV. For light polarised along a, the ε₂ of the transitions between bands is already over 1 at 0.3 eV, the lowest energy that is looked at, so no onset is given. A clear window, in which it stays under 1 just above the plasmon, is looked for only where the plasmon lies under 5 eV.", "At 633 nm, by axis, ε is 4.1 + 8.8i along a, 1.1 + 10i along b and −4.2 + 7.8i along c. Depending on the polarisation, it reflects 34% along a, 40% along b and 53% along c, a contrast of 19 points.", "The absorption of a small sphere of it in water has no strong, clear peak between 0.5 and 5 eV, but rises to 55 μm² per μm³ by 5 eV. The sphere's plasmon needs ε₁ near −3.5 and a small ε₂.", "From 1.36 eV to 2.23 eV, ε₁ is negative for one polarisation and positive for another, and that is the widest of several such stretches. But to count as hyperbolic it has to be larger in size than ε₂ in both, and no such range is 0.05 eV wide. Within that stretch it comes nearest at 1.98 eV, where ε is 4.2 + 8.8i along a, 1.3 + 10i along b and −3.8 + 7.7i along c."]}, "run_times": {"this_property": ["r²SCAN single point with independent-particle optics (11 atoms, 240 k-points, 123 empty bands): 43 min on 4 vCPUs (AMD EPYC)."]}}